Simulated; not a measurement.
{"film": "amorphous In–Ga–Zn oxide (In:Ga:Zn = 5:1:6)", "defect": "an oxygen vacancy", "method": "Plane-wave PAW DFT in VASP 6.6.1, with the potentials In_d, Ga_d_GW, Zn, O and H, at 450 eV, in a periodic amorphous cell of about 72 metal atoms, made self-consistent at the one k-point (¼, ¼, ¼). Each run begins with a rough one in PBEsol, which in a charged cell gives a BRMIX warning, as it starts from neutral atoms. Every run is a single point at a structure that r²SCAN relaxed in our DFT code, in a cell that a learned potential had quenched. A defect's structure is a minimum from a search about one site. It needn't be the lowest there, nor its charge the stable one. The cell has one defect for about 100 O, and a uniform background cancels any charge. Its O are matched to the perfect film's by the least movement, which also names any vacant site, and a distance from the defect is from the nearest of that site and its H. The O K edge is the absorption of X-rays by one O's 1s electron, in the dipole approximation, as the mean of three polarisations. The cell is made self-consistent, without spin, with a whole 1s electron or half of one taken from that O and from the cell, in the meta-GGA r²SCAN or LAK. With that density held, the empty levels are found at four special k-points. A line's energy is its level, plus the cost in total energy of the whole hole in the same functional, plus one constant for each method, which puts crystalline ZnO's highest peak at 537.6 eV, the median of seven published spectra, which span 1.1 eV. Lines are Gaussians, 1 eV wide at half height, and there are no vibrations or excitations of a second electron. Everything is for 528 to 548 eV. The edge is where the cross-section first reaches 0.25 Mb, the mean energy is weighted by it, and a peak is a maximum that stands out by 3% of the highest. An initial-state shift is the depth of r²SCAN's 1s level with no hole, less the mean in the perfect cell. For that, the levels of the half of the atoms that lie furthest from the defect are aligned with the perfect cell's. The O is the hydroxyl's, or at a vacancy the one within 4 Å whose level the vacancy changes most, up or down. It's compared with the O at the same site of the perfect film. A film's spectrum would be the mean over all its O. The initial-state shifts aren't corrected for the charged defect's periodic images or background. In, Ga and Zn count as bonded to O within 2.65, 2.35 and 2.5 Å, and to H within 2.45, 2.2 and 2.25, and H to O within 1.3.", "film's_making": "The film is modelled by 7 cubic, periodic and stoichiometric cells of 162 atoms, with no surface and no hydrogen of their own. A learned potential cooled each from a melt, at 10 K/ps from 1,900 to 700 K, at no pressure. 1 more of this film's cells was dropped for beginning to crystallise. r²SCAN relaxed the cells to zero pressure, though a cube keeps a shear stress of about 1 GPa, and aged them: it put a vacancy (neutral, and +2) or a proton at each O, or a hydride beside each metal atom, relaxed, undid that and relaxed again, and kept any form that was over 0.04 eV lower with no O–O or metal–metal bond. A wider search can still find lower ones. A sputtered or ALD film isn't made so, and its structure may differ.", "known_errors": "At three sites in r²SCAN with a whole hole, a 3×3×3 mesh in place of the four k-points changed the cross-section by 1% on average, and moved the edge and peaks by at most 0.1 eV, though a faint peak can come or go. No larger cell was tried, and no second code has repeated a spectrum.", "lab_check": "Six measured peaks of crystalline β-Ga₂O₃, In₂O₃ and Mg(OH)₂ were compared with our nearest ones. On the scale that we had fixed beforehand, from the highest peaks of ZnO and MgO, r²SCAN's with a whole hole were 1.0 eV off on average, or 30% of the peaks' spacing, which misses our bar of 15%. That matched different peaks of MgO, so after seeing the spectra we set the scale here on ZnO alone. On it the miss is 0.5 eV (15%) with a whole hole in either functional, which is no fresh test. Half a hole does as well on the oxides, but gives no separate first peak in the hydroxide. The heights weren't checked, and we found no measured spectrum of a film like these or of a defect.", "series": "O K edges: oxygen vacancies in amorphous In–Ga–Zn oxide (In:Ga:Zn = 5:1:6)", "cell": {"name": "cell 3, site 97", "atoms_with_no_defect": "In30 Ga6 Zn36 O90", "side_Å": 12.78, "film's_density_g/cm³": 6.14}, "charge": "+2", "metals_about_the_vacant_site_in_the_perfect_film": "In4", "atoms_within_4_Å_of_the_defect_or_described_below,_by_their_numbers_in_this_cell,_xyz_in_Å": "the vacant site: 0.00 0.00 0.00; In 15: 1.32 0.67 0.99; O 80: 0.42 1.96 -0.38; O 97: 0.72 -0.75 -1.96; In 17: -0.66 0.97 -1.91; In 11: -0.29 -2.11 -0.71; O 123: -1.97 -0.53 -1.03; O 107: -1.11 -1.83 1.26; O 88: 1.88 -1.22 1.51; In 25: -2.55 -0.27 1.06; O 152: -1.94 1.70 1.71; O 151: 3.07 1.26 -0.07; O 103: -0.06 0.21 3.42; In 1: 0.58 -1.90 3.01; Zn 49: -1.88 3.13 0.47; O 94: -2.30 2.53 -1.40; Zn 55: 2.17 2.99 -0.65; O 91: 2.19 1.58 2.65; Zn 70: -0.68 2.09 3.24; O 111: 1.33 -3.65 -0.70", "about_this_form": ["The film doesn't go back once this defect is undone, so its changes include a lasting rearrangement."], "O": "atom 80", "is": "the most changed O within 4 Å", "neighbours_(and_how_many_O_each_metal_has)": "Zn at 2.06 Å (4 O), In at 2.09 Å (4 O), In at 2.12 Å (5 O)", "from_the_defect_Å": 2.04, "in_the_perfect_film": "Zn at 1.93 Å (4 O), Zn at 1.96 Å (4 O), In at 2.09 Å (6 O)", "moved_from_there_Å": 1.01, "initial-state_shift_in_r²SCAN_eV": 0.51, "of_which_the_change_from_the_perfect_film_eV": 1.17, "absorption_in_the_perfect_film": {"cross-section_in_Mb_at_every_0.5_eV_from_528_eV": {"r²SCAN, whole hole": "0.00 0.00 0.00 0.01 0.03 0.08 0.17 0.27 0.45 0.67 0.87 1.01 0.90 0.69 0.59 0.58 0.61 0.66 0.74 0.74 0.67 0.57 0.50 0.46 0.51 0.58 0.59 0.49 0.42 0.41 0.41 0.40 0.38 0.34 0.33 0.36 0.40 0.43 0.42 0.40 0.40", "r²SCAN, half a hole": "0.00 0.00 0.01 0.03 0.08 0.13 0.19 0.30 0.46 0.63 0.84 1.01 0.96 0.81 0.72 0.72 0.74 0.78 0.85 0.90 0.81 0.69 0.58 0.57 0.65 0.74 0.70 0.60 0.55 0.52 0.50 0.47 0.42 0.39 0.40 0.44 0.47 0.46 0.45 0.44 0.46", "LAK, whole hole": "0.00 0.00 0.00 0.01 0.03 0.09 0.18 0.29 0.48 0.69 0.89 1.00 0.86 0.66 0.57 0.56 0.58 0.64 0.72 0.72 0.65 0.54 0.48 0.44 0.48 0.56 0.57 0.48 0.41 0.41 0.40 0.40 0.37 0.33 0.33 0.35 0.40 0.42 0.41 0.39 0.39"}, "peaks_in_eV_(and_Mb)": {"r²SCAN, whole hole": "533.5 (1.02), 537.2 (0.75), 540.8 (0.60)", "r²SCAN, half a hole": "533.6 (1.02), 537.4 (0.90), 540.6 (0.74)", "LAK, whole hole": "533.5 (1.00), 537.2 (0.73), 540.8 (0.58), 546.5 (0.42)"}, "edge_eV": {"r²SCAN, whole hole": 531.41, "r²SCAN, half a hole": 531.3, "LAK, whole hole": 531.35}, "mean_energy_eV": {"r²SCAN, whole hole": 538.52, "r²SCAN, half a hole": 538.64, "LAK, whole hole": 538.48}}, "absorption_with_the_defect": {"cross-section_in_Mb_at_every_0.5_eV_from_528_eV": {"r²SCAN, whole hole": "0.00 0.00 0.00 0.01 0.09 0.26 0.37 0.56 0.80 0.94 0.93 0.87 0.77 0.61 0.50 0.44 0.46 0.47 0.45 0.49 0.55 0.54 0.51 0.51 0.53 0.54 0.53 0.51 0.52 0.54 0.54 0.47 0.40 0.36 0.35 0.35 0.33 0.31 0.32 0.34 0.36", "r²SCAN, half a hole": "0.00 0.00 0.00 0.03 0.14 0.30 0.47 0.64 0.84 1.03 1.08 1.12 0.98 0.73 0.59 0.57 0.57 0.53 0.54 0.60 0.64 0.64 0.62 0.62 0.64 0.64 0.62 0.59 0.62 0.67 0.62 0.53 0.46 0.43 0.43 0.40 0.36 0.35 0.38 0.39 0.38", "LAK, whole hole": "0.00 0.00 0.00 0.02 0.15 0.29 0.37 0.59 0.83 0.93 0.90 0.84 0.70 0.56 0.49 0.43 0.44 0.45 0.44 0.48 0.53 0.52 0.50 0.49 0.50 0.52 0.52 0.51 0.51 0.53 0.53 0.46 0.39 0.35 0.34 0.34 0.32 0.30 0.31 0.34 0.36"}, "peaks_in_eV_(and_Mb)": {"r²SCAN, whole hole": "532.7 (0.95), 538.2 (0.55), 542.7 (0.55)", "r²SCAN, half a hole": "533.4 (1.12), 540.2 (0.65), 542.5 (0.67)", "LAK, whole hole": "532.5 (0.93), 538.1 (0.53), 542.7 (0.54)"}, "edge_eV": {"r²SCAN, whole hole": 530.48, "r²SCAN, half a hole": 530.35, "LAK, whole hole": 530.32}, "mean_energy_eV": {"r²SCAN, whole hole": 538.14, "r²SCAN, half a hole": 538.1, "LAK, whole hole": 538.09}}, "change_from_the_perfect_film_eV": {"edge": {"r²SCAN, whole hole": -0.93, "r²SCAN, half a hole": -0.95, "LAK, whole hole": -1.02}, "mean energy": {"r²SCAN, whole hole": -0.39, "r²SCAN, half a hole": -0.54, "LAK, whole hole": -0.39}}, "run_times": ["r²SCAN ground state, with core levels and field gradients, in VASP, 2 runs (161 to 162 atoms): 588 to 1,194 s each on 16 vCPUs (AMD EPYC).", "r²SCAN single point with a core hole, and its absorption at that density, in VASP, 2 runs (161 to 162 atoms): 1,689 to 1,803 s each on 16 vCPUs (AMD EPYC, Intel Xeon).", "r²SCAN single point with half a core hole, and its absorption at that density, in VASP, 2 runs (161 to 162 atoms): 2,689 to 2,730 s each on 16 vCPUs (Intel Xeon).", "LAK single point with a core hole, and its absorption at that density, in VASP, 2 runs (161 to 162 atoms): 1,304 to 1,837 s each on 16 vCPUs (Intel Xeon).", "LAK ground state, with core levels and field gradients, in VASP, 2 runs (161 to 162 atoms): 564 to 673 s each on 16 vCPUs (AMD EPYC, Intel Xeon)."]}